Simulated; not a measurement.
{"series": "Knocking atoms off a rearranged form of amorphous HfO₂ with F, then modified (added HF: 4 in the cell, or 3.3 per nm²), along the normal", "what_changes": "the kicked atoms", "about": "These values are gathered from the members' own records, and the series may have further members that aren't given here. A pair of members is compared in the methods that have both. The methods disagree on it if two put it in opposite orders, each by more than any stated margin, and it's otherwise too close to tell if one is within that margin. Signs are counted likewise. A percentage is null where the mean size is within the margin. Agreement between methods doesn't show that they're right.", "quantities": [{"quantity": "the least kick that takes it off, in eV", "methods_and_checks": ["Molecular dynamics in r²SCAN in VASP, on few k-points, with each threshold found to within 3%. Where surfaces are compared, each has one site, chosen for its few bonds to the host, and beside a foreign atom if any is. It needn't be the easiest site. A group's atoms all get the same velocity, and the threshold for a recoil of just one of them could be quite different. A sample was searched again in other functionals. Three thresholds in r²SCAN were checked against electron-beam damage. A threshold's largest part is the energy to free an atom, which was checked by 24 elements' cohesive energies, without zero-point or spin–orbit terms. In r²SCAN those are a mean of 0.36 eV (6%) off, and the differences between elements 0.51 eV (25%), of which 94% have the right sign. The three thresholds meet the marks that were set beforehand, and those differences miss theirs, of 20%. Neither check has a surface of this sort, so it's unchecked."], "members": [{"member": "HfF from atom 80, with 6 bonds to F and O", "note": "HfF₄ leaves. Its own record lists doubts.", "r²SCAN": 8.59}, {"member": "HfF₂(OH₂) from atom 63, with 4 bonds to F", "note": "HfF₃(OH₂) leaves. Its own record lists doubts."}, {"member": "HfF₄(OH₂) from atom 63, with 4 bonds to F and Hf", "note": "Its own record lists doubts.", "r²SCAN": 10.1}, {"member": "OH from atom 89, with 3 bonds to Hf", "r²SCAN": 7.9}]}, {"quantity": "the frozen removal energy, in eV", "methods_and_checks": ["In VASP, on few k-points. The energy to take the kicked atoms far away with every atom frozen, theirs and the slab's, as single points on the r²SCAN structure. The slab and the free atoms are each neutral, and each the lowest that a few starting spins led to. The other methods start from r²SCAN's electronic states, and only rVV10 has long-range dispersion. Nothing relaxes, so it's more than a desorption energy. It can't be measured."], "members": [{"member": "HfF from atom 80, with 6 bonds to F and O", "note": "Its own record lists doubts.", "r²SCAN": 21.48, "r²SCAN+rVV10": 21.84, "PBEsol": 21.05, "RPBE": 18.81, "HSE06": 21.41}, {"member": "HfF₂(OH₂) from atom 63, with 4 bonds to F", "note": "Its own record lists doubts.", "r²SCAN": 15.74, "r²SCAN+rVV10": 16.11, "PBEsol": 14.94, "RPBE": 13.27, "HSE06": 16.1}, {"member": "HfF₄(OH₂) from atom 63, with 4 bonds to F and Hf", "note": "Its own record lists doubts.", "r²SCAN": 8.56, "r²SCAN+rVV10": 9.03, "PBEsol": 8.02, "RPBE": 6.28, "HSE06": 8.16}, {"member": "OH from atom 89, with 3 bonds to Hf", "r²SCAN": 6.71, "r²SCAN+rVV10": 6.83, "PBEsol": 6.88, "RPBE": 6.02, "HSE06": 6.54}], "agreement": {"margin": 0.1, "all methods": {"on_each_member's_sign": {"agree": 4, "disagree": 0}, "on_each_pair's_order": {"agree": 6, "disagree": 0}}, "r²SCAN+rVV10 against r²SCAN": {"on_each_member's_sign": {"agree": 4, "disagree": 0}, "on_each_pair's_order": {"agree": 6, "disagree": 0}, "mean_difference": 0.33, "mean_absolute_difference_as_percent_of_the_mean_size": 2.5, "mean_absolute_difference_in_changes_between_members_as_percent_of_their_mean_size": 2.1}, "PBEsol against r²SCAN": {"on_each_member's_sign": {"agree": 4, "disagree": 0}, "on_each_pair's_order": {"agree": 6, "disagree": 0}, "mean_difference": -0.4, "mean_absolute_difference_as_percent_of_the_mean_size": 3.7, "mean_absolute_difference_in_changes_between_members_as_percent_of_their_mean_size": 5.9}, "RPBE against r²SCAN": {"on_each_member's_sign": {"agree": 4, "disagree": 0}, "on_each_pair's_order": {"agree": 6, "disagree": 0}, "mean_difference": -2.03, "mean_absolute_difference_as_percent_of_the_mean_size": 15.5, "mean_absolute_difference_in_changes_between_members_as_percent_of_their_mean_size": 11.9}, "HSE06 against r²SCAN": {"on_each_member's_sign": {"agree": 4, "disagree": 0}, "on_each_pair's_order": {"agree": 6, "disagree": 0}, "mean_difference": -0.07, "mean_absolute_difference_as_percent_of_the_mean_size": 1.9, "mean_absolute_difference_in_changes_between_members_as_percent_of_their_mean_size": 4.6}}}]}